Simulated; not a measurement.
{"formula": "CaPt2Zn2", "space_group": "I4/mmm", "property": "orbital make-up of the electronic states", "method": {"name": "r²SCAN, with Löwdin's projections of the states", "program": "our DFT code", "known_error": "In our tests on 61 crystals, our DFT code and VASP agreed within 0.05 eV on a centre and 1 point on a share nine times in ten, but another choice of orbitals often changes a share by 10 to 60% of itself, and typically moves a centre by 0.1 eV, or by 0.3 for an early metal's d and 0.7 for a metal's p."}, "notes": ["Our DFT code projects the states on free atoms' orbitals, made orthogonal by Löwdin's method, and our own script averages over energy, so counts and shares are approximate.", "A shell's centre is the mean energy of the middle 80% of its filled states, over all its element's atoms, and its marks are the means around their 10% and 90% points. Its count includes its share of the bonds, so a formally empty shell has one too.", "In our tests against measurement (in arXiv:1505.05245 and arXiv:2007.11150), r²SCAN put the d states of Zn and Cd 1.6 to 3.2 eV too high.", "Energies are from the Fermi level, and states are counted down to −12 eV, or −17 for Zn 3d. A shell may have gaps between its marks, so its centre is a mean and needn't be a level. Weight in a distant band can pull a mark far out, and the centre too.", "Densities of states are of both spins, and are converged to about 5%, except beside narrow peaks and in dips. Those at the Fermi level are averaged over about 0.1 eV, so beside a steep edge they take in its tail.", "The empty d shell of Ca is projected on for the shares, and not for the counts.", "The d shell of Ca is wide enough to take in part of the neighbours' states, so its weight at the Fermi level can be too high.", "These states are calculated without spin–orbit coupling, which would split Pt 5d."], "caution": "Some of these results are doubtful; see the notes after them.", "structure": {"cell": {"a": 4.109, "c": 21.734}, "sites": [["Ca", "4e", 0, 0, 0.1306], ["Pt", "4d", 0, 0.5, 0.25], ["Pt", "4e", 0, 0, 0.4316], ["Zn", "4c", 0, 0.5, 0], ["Zn", "4e", 0, 0, 0.3182]], "relaxed_in": "r²SCAN", "starting_structure": "a calculated one from the Alexandria database"}, "values": {"filled_shells": {"Pt 5d": {"electrons_per_atom": 9.4, "centre_eV": -3.14, "lower_mark_eV": -5.3, "upper_mark_eV": -1.7}, "Zn 3d": {"electrons_per_atom": 10.0, "centre_eV": -7.27, "lower_mark_eV": -7.7, "upper_mark_eV": -6.6}}, "states_at_the_fermi_level_per_eV_per_atom": 0.3, "mean_states_per_eV_per_atom_in_ranges_from_the_fermi_level": {"−1.5 to 0 eV": 0.35, "−0.3 to 0 eV": 0.32, "0 to 0.3 eV": 0.28, "0 to 1.5 eV": 0.36}, "shares_at_the_fermi_level_percent": {"Pt 5d": 22, "Ca 3d": 14, "Zn 3d": 1, "the rest": 62}, "states_at_the_fermi_level_per_eV_per_atom_of_its_element": {"Ca 3d": 0.21, "Pt 5d": 0.17, "Zn 3d": 0.009}}, "ground_state": {"method": "r²SCAN", "program": "our DFT code", "energy_above_hull_meV_per_atom": 38, "magnetic_order": "none"}, "notes_on_the_results": {"notes": ["Within 1.5 eV of the Fermi level the density of states, per eV and atom and averaged over about 0.1 eV, is highest (0.57) at the lower end of that range. Within 1.5 eV of the Fermi level it is lowest (0.24) at −0.45 eV.", "The rest of the states lies in shells that aren't named, such as most elements' outer s, or in no orbital, as between the atoms. At the Fermi level it is so large that the named shells are a poor description. Most metals' empty p shells aren't projected on, so their neighbours' counts and shares take in part of that weight."]}, "run_times": {"this_property": ["Our DFT code, r²SCAN single point with density of states, 2 runs (10 atoms, 9×9×9 k-mesh, 16×16×16 k-mesh for the density of states): 27 to 29 s each on 16 vCPUs (AMD EPYC).", "Of these, the runs added for the analysis of the shells (methods run: r²SCAN) used 7.7 vCPU-minutes.", "Of these, the runs added for the analysis of the Fermi level (methods run: r²SCAN) used 7.2 vCPU-minutes.", "A calculation may also rest on runs that weren't added for it."]}}